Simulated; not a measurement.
{"formula": "Pd6PtAu5", "space_group": "Cmmm", "property": "optical response and colour of a metal", "method": {"name": "r²SCAN", "program": "dft", "known_error": "In our tests on 21 metals, its reflectance near 633 nm missed the measured one by 4 percentage points in the median, but by 19 to 28 in copper, TiN and AuAl₂, and in an earlier test by 38 in VN."}, "notes": ["The spectrum is that of independent particles, without local fields or spin–orbit coupling. The free electrons' damping isn't calculated, but taken as 0.1 eV. The transitions between bands are smeared by 0.1 eV, and their lifetimes, which would smooth peaks and dips, are left out.", "A reflectance is a flat surface's at normal incidence, and the colour is that of its mirror reflection in daylight. They and ε are means over polarisations. The film is free-standing and has that mean ε, and the sunlight is AM1.5G. The sphere is far smaller than the wavelength, and a value for a range is a mean over photon energy.", "r²SCAN puts the filled d bands of Au too high, so any transitions from them begin too low, in a true metal by some tenths of an eV.", "The lowest plasmon is taken as the first energy at which ε₁ rises through zero with an ε₂ under 2, or under 5 if that zero is sharp."], "structure": {"cell": {"a": 3.992, "b": 12.062, "c": 7.963}, "sites": [["Pd", "4k", 0, 0, 0.245], ["Pd", "8n", 0, 0.3343, 0.2486], ["Pt", "2b", 0.5, 0, 0], ["Au", "2c", 0.5, 0, 0.5], ["Au", "4i", 0, 0.1659, 0], ["Au", "4j", 0, 0.1666, 0.5]], "relaxed_in": "r²SCAN", "starting_structure": "a calculated one from the Alexandria database"}, "values": {"unscreened_plasma_energy_of_free_electrons_eV": 4.98, "least_unscreened_plasma_energy_over_polarisations_eV": 4.48, "polarisation_of_plasmon_and_onset": "along a", "lowest_plasmon_eV": null, "interband_onset_eV": null, "reflectance_percent": {"450 nm": 54, "550 nm": 61, "633 nm": 65, "650 nm": 66}, "permittivity_at_633_nm": {"ε1": -10, "ε2": 17}, "interband_ε2": {"0.5 eV": 75, "0.75 eV": 49, "1 eV": 37, "1.25 eV": 29, "1.5 eV": 24, "2 eV": 16, "3 eV": 11, "5 eV": 4.9}, "plasmonic_quality_−ε1/ε2_at_633_nm": 0.6, "colour_CIELAB": {"L*": 82, "a*": 1, "b*": 6, "C*": 6}, "sunlight_absorbed_by_an_opaque_piece_percent": 32, "daylight_through_a_10_nm_film_percent": 27, "width_of_hyperbolic_range_eV": 0.0, "absorption_of_a_small_sphere_in_water_um2_per_um3": {"400 to 700 nm": 19, "700 to 1350 nm": 4.1}, "mean_interband_ε2_from_800_to_2500_nm": 40}, "ground_state": {"method": "r²SCAN", "program": "dft", "energy_above_hull_meV_per_atom": 30, "magnetic_order": "none"}, "notes_on_the_results": {"notes": ["The free electrons' plasma energy is 4.98 eV (5.4 along a, 5.0 along b and 4.5 along c). The plasmon is given for light polarised along a, where the crystal conducts best. That polarisation's ε₁ first rises through zero at 7.11 eV, but with an ε₂ of 3.3 that is too damped to count as a plasmon. With such a loss a zero counts only if its width is under a fifth of its energy, and this one's width is 5.77 eV. That polarisation has no plasmon up to 24 eV.", "For light polarised along a, the ε₂ of the transitions between bands is already over 1 at 0.3 eV, the lowest energy that is looked at, so no onset is given.", "At 633 nm, depending on the polarisation, it reflects 65% along a, 64% along b and 67% along c, a contrast of 3 points.", "The absorption of a small sphere of it in water has no strong, clear peak between 0.5 and 5 eV, but rises to 91 μm² per μm³ by 5 eV. The sphere's plasmon needs ε₁ near −3.5 and a small ε₂.", "From 6.22 eV to 7.12 eV, ε₁ is negative for one polarisation and positive for another. But to count as hyperbolic it has to be larger in size than ε₂ in both, and no such range is 0.05 eV wide. Within that stretch it comes nearest at 6.84 eV, where ε is −0.24 + 3.6i along a, −0.23 + 3.6i along b and 0.24 + 3.5i along c."]}, "run_times": {"this_property": ["r²SCAN single point with independent-particle optics (12 atoms, 324 k-points, 206 bands, k·p interpolation between the k-points): 7.6 min on 4 vCPUs (Intel Xeon)."]}}